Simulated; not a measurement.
{"formula": "Zr6IrGe2", "space_group": "P-62m", "property": "relaxed structure and formation energy", "method": {"name": "r²SCAN", "program": "dft", "known_error": "On alloys and other crystals with few anions or none in our tests, it missed measured formation enthalpies by 0.05 eV per atom and volumes by 1.5% on average. Its competing phases and elements may have used any of our builds. Put on one zero, their energies agreed within 0.13 meV per atom in nine of ten, but about one magnetic run in fifty ended in another state."}, "notes": ["The values with spin–orbit coupling rest on a further run, with no atom moved. All the others leave it out.", "The hull is built from a list of measured and predicted phases of these elements, in the same method. Most of those were relaxed by a learned potential and then loosely by DFT, which in a few left the potential's cell as it was.", "In our tests the cohesive energies of 22 transition metals missed by 0.4 eV per atom on average, and a compound carries its elements' errors in proportion.", "The states at the Fermi level are averaged over about 0.1 eV.", "A label such as Zr1 counts that element's sites, in the structure's order.", "The formation energy is relative to ω-Zr (lower in r²SCAN than its usual form), fcc Ir and diamond Ge.", "Our list of phases has no other structure of this formula, so none was compared."], "values": {"formation_energy_eV_per_atom": -0.729, "energy_above_hull_meV_per_atom": 63, "cohesive_energy_eV_per_atom": 6.18, "band_gap_eV": 0.0, "states_at_fermi_level_per_eV_per_atom": 1.11, "unenhanced_sommerfeld_coefficient_mJ_per_K2_per_mol_of_atoms": 2.6, "density_g_per_cm3": 8.06, "volume_Å3_per_atom": 20.26, "magnetic_order": "none", "formation_energy_with_spin_orbit_eV_per_atom": -0.732, "band_gap_with_spin_orbit_eV": 0.0, "states_at_fermi_level_with_spin_orbit_per_eV_per_atom": 1.08, "dimensions_of_bonding": 3, "is_polar": false, "nearest_neighbours_Å": {"Zr–Ir": 2.67, "Zr–Ge": 2.87}, "neighbours": {"Zr1": "4 Ge at 2.93 Å, 8 Zr (2 at 3.11, 4 at 3.29 and 2 at 3.64 Å) and 1 Ir at 3.13 Å", "Zr2": "2 Ir at 2.67 Å, 2 Ge at 2.87 Å and 10 Zr at 3.11 to 3.64 Å", "Ir": "9 Zr (6 at 2.67 and 3 at 3.13 Å)", "Ge": "9 Zr (3 at 2.87 and 6 at 2.93 Å)"}, "shortest_distances_of_other_pairs_Å": {"Ir–Ir": 3.64, "Ge–Ge": 3.64}, "lowest_mixture_of_other_formulas": [{"formula": "Zr2Ge", "space_group": "I4/mcm", "share_of_atoms": 0.667, "formation_energy_eV_per_atom": -0.806, "structure_is_by_analogy": true}, {"formula": "Zr2Ir", "space_group": "Pnma", "share_of_atoms": 0.333, "formation_energy_eV_per_atom": -0.765, "structure_is_from": "Alexandria"}], "energy_above_that_mixture_meV_per_atom": 63}, "structure": {"cell": {"a": 7.61, "c": 3.635}, "sites": [["Zr", "3f", 0.4113, 0, 0], ["Zr", "3g", 0.7423, 0, 0.5], ["Ir", "1a", 0, 0, 0], ["Ge", "2d", "1/3", "2/3", 0.5]], "relaxed_in": "r²SCAN", "before_relaxation": {"source": "a guess, made by putting other elements into a known structure and scaling its cell", "space_group": "P-62m", "cell": {"a": 7.858, "c": 3.433}, "sites": [["Zr", "3f", 0.3933, 0, 0], ["Zr", "3g", 0.7513, 0, 0.5], ["Ir", "1a", 0, 0, 0], ["Ge", "2d", "1/3", "2/3", 0.5]]}}, "notes_on_the_results": {"notes": ["DFT reaches this structure both by itself and after a learned potential has taken the relaxation's first steps. No distortion of lower symmetry was looked for, except any that an order of spins or orbitals brings, so the crystal may be unstable against one.", "No lower state came from starting with parallel or opposed spins."]}, "run_times": {"relaxation_and_ground_state": ["The learned potential PET-MAD, first guess at the structure, which DFT may not use (9 atoms): 11 s on 4 vCPUs (AMD EPYC).", "r²SCAN single point, 14 runs (9 atoms): from 12 s (250 k-points, light settings) to 54 s (250 k-points, spin-polarised, light settings) on 4 vCPUs (AMD EPYC), summing to 6.5 min.", "r²SCAN single point, 5 runs (spin-polarised, light settings): from 10 s (9 atoms, 250 k-points) to 33 s (18 atoms, 180 k-points) on 16 vCPUs (AMD EPYC), summing to 1.7 min.", "r²SCAN relaxation, 2 runs (9 atoms, 5 steps): 20 s (128 k-points) and 33 s (250 k-points) on 4 vCPUs (AMD EPYC).", "r²SCAN single point with band energies (9 atoms, 275 k-points, bands at 132 k-points): 11 s on 16 vCPUs (AMD EPYC).", "r²SCAN single point with density of states (9 atoms, 128 k-points, 1,024-point k-mesh for the density of states): 19 s on 4 vCPUs (AMD EPYC).", "r²SCAN+SOC single point with density of states (9 atoms, 128 k-points, 1,024-point k-mesh for the density of states): 22 s on 16 vCPUs (AMD EPYC).", "Together these used 68 vCPU-minutes."]}}